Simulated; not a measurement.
{"formula": "Y6AgAl", "space_group": "I4/mmm", "property": "a calculation that gave no result", "of": {"calculation": "the spins' linear response", "settings": {"transition": "Néel", "functional": "r2SCAN"}}, "method": {"name": "the spins' linear response, for the crystal as relaxed in r²SCAN", "program": "dft"}, "caution": "The crystal's structure or ground state is in some doubt; see the notes after the results.", "structure": {"cell": {"a": 5.261, "c": 16.569}, "sites": [["Y", "4e", 0, 0, 0.2524], ["Y", "8g", 0, 0.5, 0.1069], ["Ag", "2a", 0, 0, 0], ["Al", "2b", 0, 0, 0.5]], "relaxed_in": "r²SCAN", "starting_structure": "a calculated one from the Alexandria database"}, "ground_state": {"method": "r²SCAN", "program": "dft", "energy_above_hull_meV_per_atom": 44, "magnetic_order": "antiferromagnetic"}, "notes_on_the_results": {"notes": ["The calculation in r²SCAN gave no ordering temperature. The response couldn't be completed, as happens where a moment dies on the finer mesh or the state is unstable, so there are no values.", "The remaining notes are on the crystal's structure and ground state.", "DFT often gives a metal weak moments that the real one lacks, so this one's may not be real."]}, "run_times": {"this_calculation": ["r²SCAN single point (16 atoms, 32 k-points, spin-polarised, light settings): 14 s on 4 vCPUs (AMD EPYC).", "r²SCAN single point with exchange couplings, stopped by an error (16 atoms, 200 k-points, spin-polarised): 1.8 min on 16 vCPUs (Intel Xeon).", "Together these used 29 vCPU-minutes."]}}